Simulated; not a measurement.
{"formula": "Ba3Mg3Sn8", "space_group": "Immm", "property": "electric field gradients and quadrupole couplings", "method": {"name": "r²SCAN", "program": "dft", "known_error": "In our tests on 74 crystals, 83 quadrupole couplings of various elements lay typically 10% from the measured ones, and within 25% four times in five, though small ones can be far off."}, "notes": ["The gradients are for atoms at rest. Vzz is the tensor's principal value of largest size. A coupling is the size of eQVzz/h, for the isotope's tabulated quadrupole moment Q (Stone, IAEA, INDC(NDS)-0833, 2021). A site's number counts its element's sites in the structure's order.", "Spin–orbit coupling is left out, which can move the gradients at and beside Sn. In our tests it moved some heavy elements' by next to nothing, and Bi's in Bi₂Se₃ by over half.", "At Ba1, Ba2, Sn1 and Sn2, a coarser mesh of k-points may change the gradient by up to a quarter, or by 0.04 × 10²¹ V/m² where it is small.", "The remaining notes are on the crystal's structure and ground state.", "r²SCAN puts grey tin, the reference for Sn, about 0.1 eV per atom too far below white tin, the metal (against the real difference in Mehl et al., arXiv:2010.07168). So a metal's formation energy can be about 0.1 eV too high for each Sn atom, as our fit to measured intermetallics also finds, with a wide scatter. That changes its energy above the hull only where elemental Sn is a competing phase."], "caution": "Some of these results are doubtful; see the notes after them.", "values": {"sites": {"Ba1": {"Vzz_1e21_V_per_m2": -4.5, "asymmetry": 0.15, "isotope": "137Ba", "quadrupole_coupling_size_MHz": 25.7, "highest_NQR_line_MHz": 12.9}, "Ba2": {"Vzz_1e21_V_per_m2": -4.74, "asymmetry": 0.12, "isotope": "137Ba", "quadrupole_coupling_size_MHz": 27.0, "highest_NQR_line_MHz": 13.5}, "Mg1": {"Vzz_1e21_V_per_m2": -0.65, "asymmetry": 0.53, "Vzz_axis": "along b", "isotope": "25Mg", "quadrupole_coupling_size_MHz": 3.14, "highest_NQR_line_MHz": 0.897}, "Mg2": {"Vzz_1e21_V_per_m2": -0.3, "asymmetry": 0.88, "Vzz_axis": "along b", "isotope": "25Mg", "quadrupole_coupling_size_MHz": 1.46, "highest_NQR_line_MHz": 0.393}, "Sn1": {"Vzz_1e21_V_per_m2": -10.0, "asymmetry": 0.46}, "Sn2": {"Vzz_1e21_V_per_m2": -10.9, "asymmetry": 0.96}}}, "structure": {"cell": {"a": 4.582, "b": 10.5, "c": 18.708}, "sites": [["Ba", "2a", 0, 0, 0], ["Ba", "4i", 0, 0, 0.2672], ["Mg", "2d", 0.5, 0, 0.5], ["Mg", "4h", 0, 0.1955, 0.5], ["Sn", "8l", 0, 0.3166, 0.1223], ["Sn", "8l", 0, 0.3545, 0.366]], "relaxed_in": "r²SCAN", "starting_structure": "a calculated one from the Alexandria database"}, "ground_state": {"method": "r²SCAN", "program": "dft", "energy_above_hull_meV_per_atom": 115, "magnetic_order": "none"}, "notes_on_the_results": {"notes": ["At Mg2, a coarser mesh of k-points changes the gradient by 5%.", "Where the asymmetry is near 1, Vzz's sign and axis say little.", "The remaining notes are on the crystal's structure and ground state.", "The crystal's relaxation moved far from the starting structure."]}, "run_times": {"this_property": ["r²SCAN single point with electric field gradients, 2 runs (14 atoms): 6 s (225 k-points) and 31 s (480 k-points) on 16 vCPUs."]}}